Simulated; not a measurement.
{"property": "how strain changes a point defect's energies", "host": "rock-salt TiN", "formula": "TiN", "defect": "Cu on a site of Ti", "symbol": "Cu_Ti", "method": "Plane-wave PAW DFT, in a supercell of 128 sites with 6×6×6 k-points, Methfessel–Paxton smearing of 0.2 eV and the defect's own symmetry, at 0 K and without vibrations, dispersion or spin–orbit coupling. It started on that site and was rattled and relaxed, and no other site was searched. PBEsol relaxed the atoms to 0.005 eV/Å without strain, and to 0.01 at each strain of the series. r²SCAN and RPBE each moved the atoms again, without strain. Each method has its own lattice and elastic constants, and its cutoff's middle is 510 eV in PBEsol, 570 eV in r²SCAN and 510 eV in RPBE. Each relaxed cell was searched for lower electronic states of that symmetry. A strained one starts from the unstrained structure and magnetic order, so another form may come lower under strain. Dipoles come from the stress less the perfect supercell's, averaged over the defect's own symmetry.", "known_error": "On about 4×4×4 k-points the main method (PBEsol, or RPBE in Fe, Co and Ni) missed 63 measured volumes of solutes and vacancies in elemental metals by just over 25% of their mean size on average, with every clear sign right, which narrowly fails a mark that was set beforehand. It was worst in iron and for both vacancies that were checked, whose contractions came out about twice the measured ones. No compound was checked. The series' departures from straight lines depend on the k-mesh, and are unsure.", "definitions": "Strain and stress are positive in tension. The conventional cell's a lies along x and its b in the plane of x and y, and tensors are listed as xx, yy, zz, yz, xz and xy. The elastic dipole is minus the formation energy's slope in the strain, with the atoms' chemical potentials fixed. The relaxation volume is that energy's slope in the pressure, where 1 Å³ is 6.24 meV/GPa. It's the crystal's change of volume at a fixed number of sites. An atom's listed neighbours are only its nearest, and may leave out bonds that are over about a tenth longer. Under biaxial strain the crystal is a film on the named plane with a free face, and under uniaxial stress a bar along the named direction with free sides, both by linear elasticity.", "notes": [], "host_crystal": {"space_group": "Fm-3m", "a_b_c_Å": {"PBEsol": [4.204, 4.204, 4.204], "r²SCAN": [4.232, 4.232, 4.232], "RPBE": [4.274, 4.274, 4.274]}, "volume_per_atom_Å3": {"PBEsol": 9.29, "r²SCAN": 9.47, "RPBE": 9.76}, "bulk_modulus_GPa": {"PBEsol": 301, "r²SCAN": 296, "RPBE": 262}, "elastic_constants_in_PBEsol_GPa": {"C11": 644, "C12": 129, "C44": 173}}, "structure_in_PBEsol": {"point_group_within_0.04_Å": "3m", "in_words": "One Cu has 6 N at 2.10 to 2.22 Å, and lies on a site of Ti, which in the perfect crystal has 6 neighbours at a mean 2.10 Å.", "nearest_atoms_Å": ["Cu 0.00 0.00 0.00", "N 0.07 -0.07 -2.10", "N 0.07 2.10 0.07", "N -2.10 -0.07 0.07", "N 2.22 -0.07 0.07", "N 0.07 -0.07 2.22", "N 0.07 -2.22 0.07"]}, "Bader_charges_and_volumes_in_PBEsol": "Cu +0.72 e and 9.0 Å³; the perfect host's N -1.73 e and 10.8 Å³; the perfect host's Ti +1.73 e and 7.8 Å³", "elastic_dipole_eV": {"PBEsol": [0.8, 0.8, 0.8, 0.0, 0.0, 0.0], "r²SCAN": [0.6, 0.6, 0.6, 0.0, 0.0, 0.0], "RPBE": [1.3, 1.3, 1.3, 0.0, 0.0, 0.0]}, "relaxation_volume_Å3": {"PBEsol": 0.4, "r²SCAN": 0.3, "RPBE": 0.8}, "slopes_of_the_formation_energy": {"meV_per_%_of_biaxial_strain": {"(0 0 1)": {"PBEsol": -12, "r²SCAN": -9, "RPBE": -19}}, "meV_per_%_of_strain_under_uniaxial_stress": {"[1 0 0]": {"PBEsol": -5, "r²SCAN": -4, "RPBE": -8}}}, "agreement_of_the_methods": "Each of the defect's volumes and slopes has 3 methods. Of the 2 that aren't close to zero, they agree on every sign, and their range is a median 56% of the largest size.", "series_in_PBEsol": {"hydrostatic_pressure": {"volume_change_%": [-1.5, 0.0, 1.5], "pressure_GPa": [4.67, 0.0, -4.36], "defect": {"change_in_formation_energy_meV": [10, 0, -14], "mean_distance_from_Cu_to_its_6_nearest_N_Å": [2.149, 2.164, 2.181]}}, "biaxial_strain_on_(0 0 1)": {"strain_%": [-2.0, -1.0, 0.0, 1.0, 2.0], "stress_GPa": [-16.43, -7.69, 0.0, 6.76, 12.67], "volume_change_per_unit_strain": 1.6, "defect": {"change_in_formation_energy_meV": [-19, 1, 0, -25, -75], "mean_distance_from_Cu_to_its_6_nearest_N_Å": [2.143, 2.153, 2.164, 2.186, 2.209]}}, "uniaxial_stress_along_[1 0 0]": {"strain_%": [-1.0, 0.0, 1.0], "stress_GPa": [-6.35, 0.0, 5.67], "volume_change_per_unit_strain": 0.67, "defect": {"change_in_formation_energy_meV": [-1, 0, -14], "mean_distance_from_Cu_to_its_6_nearest_N_Å": [2.161, 2.164, 2.175]}}}, "run_times": ["PBEsol relaxation, in the DFT code (128 atoms): 90 s on 32 vCPUs (AMD EPYC).", "PBEsol relaxation and search for lower states of the perfect supercell, in the DFT code (128 atoms): 64 s on 32 vCPUs (AMD EPYC).", "PBEsol relaxation and search for lower states, in the DFT code (128 atoms): 703 s on 32 vCPUs (Intel Xeon).", "PBEsol relaxations and searches for lower states under strain of the perfect supercell, in the DFT code, 3 runs (128 atoms): 137 to 483 s each on 32 vCPUs (AMD EPYC).", "PBEsol relaxations and searches for lower states under strain, in the DFT code, 3 runs (128 atoms): 1,322 to 3,111 s each on 32 vCPUs (AMD EPYC, Intel Xeon).", "PBEsol relaxations and searches for lower states under strain, in the DFT code, in which at least one calculation stopped for want of memory, 2 runs (128 atoms): 407 to 844 s each on 32 vCPUs (AMD EPYC, Intel Xeon).", "r²SCAN relaxation and search for lower states of the perfect supercell, in the DFT code (128 atoms): 95 s on 32 vCPUs (AMD EPYC).", "r²SCAN relaxation and search for lower states, in the DFT code (128 atoms): 1,994 s on 32 vCPUs (AMD EPYC 9755).", "RPBE relaxation and search for lower states of the perfect supercell, in the DFT code (128 atoms): 60 s on 32 vCPUs (AMD EPYC).", "RPBE relaxation and search for lower states, in the DFT code (128 atoms): 927 s on 32 vCPUs (AMD EPYC 9755)."]}